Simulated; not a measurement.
{"formula": "Ni4Pt2Ga", "space_group": "P1", "property": "relaxed structure and formation energy", "method": {"name": "r²SCAN", "program": "dft", "known_error": "On magnetic metals in our tests, it missed measured formation enthalpies by 0.08 eV per atom and volumes by 2% on average. Its competing phases and elements may have used any of our builds. Put on one zero, their energies agreed within 0.13 meV per atom in nine of ten, but about one magnetic run in fifty ended in another state."}, "notes": ["A learned potential took the relaxation's first steps, and DFT finished it. No distortion of lower symmetry was looked for, except any that an order of spins or orbitals brings, so the crystal may be unstable against one.", "The values with spin–orbit coupling rest on a further run, with no atom moved and the spins started along c. All the others leave it out.", "The hull is built from a list of measured and predicted phases of these elements, in the same method. Most of those were relaxed by a learned potential and then loosely by DFT, which in a few left the potential's cell as it was.", "In our tests the cohesive energies of 22 transition metals missed by 0.4 eV per atom on average, and a compound carries its elements' errors in proportion.", "The states at the Fermi level are averaged over about 0.1 eV.", "A label such as Ni1 counts that element's sites, in the structure's order.", "The formation energy is relative to ferromagnetic fcc Ni, fcc Pt and α-Ga.", "Our list of phases has no other structure of this formula, so none was compared.", "r²SCAN can give a metal moments that are too large, or that the real one lacks, and can choose the wrong order."], "values": {"formation_energy_eV_per_atom": -0.188, "energy_above_hull_meV_per_atom": 85, "cohesive_energy_eV_per_atom": 4.88, "band_gap_eV": 0.0, "states_at_fermi_level_per_eV_per_atom": 0.74, "unenhanced_sommerfeld_coefficient_mJ_per_K2_per_mol_of_atoms": 1.75, "density_g_per_cm3": 13.2, "volume_Å3_per_atom": 12.48, "magnetic_order": "ferromagnetic", "kind_of_order_is_decided_in_this_method": true, "net_moment_μB_per_formula_unit": 2.7, "formation_energy_with_spin_orbit_eV_per_atom": -0.182, "band_gap_with_spin_orbit_eV": 0.0, "states_at_fermi_level_with_spin_orbit_per_eV_per_atom": 0.8, "dimensions_of_bonding": 3, "is_polar": true, "nearest_neighbours_Å": {"Ni–Ni": 2.46, "Ni–Ga": 2.51, "Ni–Pt": 2.51, "Pt–Ga": 2.53}, "neighbours": {"Ni1": "5 Ni at 2.47 to 2.73 Å, 2 Ga at 2.51 and 2.62 Å and 5 Pt at 2.60 to 2.69 Å [anticuboctahedron]", "Ni2": "6 Ni at 2.49 to 2.73 Å, 2 Ga at 2.56 and 2.64 Å and 4 Pt (1 at 2.64, 1 at 2.65 and 2 at 2.67 Å) [anticuboctahedron]", "Ni3": "7 Ni at 2.52 to 2.81 Å, 2 Ga at 2.52 and 2.56 Å and 3 Pt (1 at 2.54, 1 at 2.55 and 1 at 2.57 Å) [anticuboctahedron]", "Ni4": "6 Ni at 2.46 to 2.74 Å, 3 Ga (1 at 2.57, 1 at 2.62 and 1 at 2.68 Å) and 3 Pt (1 at 2.58, 1 at 2.61 and 1 at 2.62 Å) [anticuboctahedron]", "Ni5": "8 Ni at 2.46 to 2.68 Å, 1 Ga at 2.54 Å and 3 Pt (1 at 2.56, 1 at 2.58 and 1 at 2.61 Å) [anticuboctahedron]", "Ni6": "5 Ni at 2.47 to 2.59 Å, 3 Ga (1 at 2.54, 1 at 2.58 and 1 at 2.79 Å) and 4 Pt (1 at 2.57, 2 at 2.65 and 1 at 2.69 Å) [anticuboctahedron]", "Ni7": "6 Ni at 2.50 to 2.81 Å, 4 Pt at 2.51 to 2.57 Å and 2 Ga at 2.64 and 2.67 Å [anticuboctahedron]", "Ni8": "7 Ni at 2.49 to 2.68 Å, 2 Ga at 2.52 and 2.58 Å and 3 Pt (1 at 2.61, 1 at 2.65 and 1 at 2.67 Å) [anticuboctahedron]", "Pt1": "7 Ni at 2.56 to 2.67 Å, 1 Ga at 2.57 Å and 4 Pt at 2.66 to 2.78 Å [anticuboctahedron]", "Pt2": "2 Ga at 2.53 and 2.68 Å, 8 Ni at 2.55 to 2.69 Å and 2 Pt at 2.68 and 2.78 Å [anticuboctahedron]", "Pt3": "7 Ni at 2.51 to 2.69 Å, 2 Ga at 2.55 and 2.60 Å and 3 Pt (1 at 2.73 and 2 at 2.78 Å) [anticuboctahedron]", "Pt4": "2 Ga at 2.53 and 2.68 Å, 7 Ni at 2.54 to 2.67 Å and 3 Pt (1 at 2.66, 1 at 2.69 and 1 at 2.73 Å) [anticuboctahedron]", "Ga1": "9 Ni at 2.52 to 2.68 Å and 3 Pt (1 at 2.53, 1 at 2.55 and 1 at 2.68 Å) [anticuboctahedron]", "Ga2": "8 Ni at 2.51 to 2.79 Å and 4 Pt at 2.53 to 2.68 Å [anticuboctahedron]"}, "shortest_distances_of_other_pairs_Å": {"Ga–Ga": 3.68}, "lowest_mixture_of_other_formulas": [{"formula": "Ni3Pt", "space_group": "Pm-3m", "share_of_atoms": 0.429, "formation_energy_eV_per_atom": -0.09, "structure_is_from": "the Materials Project"}, {"formula": "Ni2PtGa", "space_group": "P4/mmm", "share_of_atoms": 0.429, "formation_energy_eV_per_atom": -0.391, "structure_is_from": "the Materials Project"}, {"formula": "Pt2NiGa", "space_group": "P4/mmm", "share_of_atoms": 0.143, "formation_energy_eV_per_atom": -0.468, "structure_is_from": "OQMD"}], "energy_above_that_mixture_meV_per_atom": 85}, "structure": {"cell": {"a": 5.074, "b": 6.121, "c": 6.766, "alpha": 64.11, "beta": 68.96, "gamma": 74.19}, "sites": [["Ni", "1a", 0, 0, 0], ["Ni", "1a", 0.0478, 0.1894, 0.2816], ["Ni", "1a", 0.1292, 0.5818, 0.2825], ["Ni", "1a", 0.1937, 0.7754, 0.5571], ["Ni", "1a", 0.2795, 0.1409, 0.5775], ["Ni", "1a", 0.4138, 0.7328, 0.8555], ["Ni", "1a", 0.6292, 0.4671, 0.418], ["Ni", "1a", 0.7661, 0.0461, 0.69], ["Pt", "1a", 0.3293, 0.3336, 0.837], ["Pt", "1a", 0.4766, 0.888, 0.1312], ["Pt", "1a", 0.5743, 0.2975, 0.1591], ["Pt", "1a", 0.8601, 0.4441, 0.7043], ["Ga", "1a", 0.7153, 0.8693, 0.434], ["Ga", "1a", 0.9145, 0.6257, 0.9818]], "relaxed_in": "r²SCAN", "before_relaxation": {"source": "a calculated one from the Alexandria database", "space_group": "P1", "cell": {"a": 5.109, "b": 6.183, "c": 6.82, "alpha": 64.14, "beta": 69.16, "gamma": 74.52}, "sites": [["Ni", "1a", 0, 0, 0], ["Ni", "1a", 0.0484, 0.1928, 0.2729], ["Ni", "1a", 0.134, 0.5784, 0.2829], ["Ni", "1a", 0.1934, 0.7748, 0.5482], ["Ni", "1a", 0.2783, 0.1424, 0.5734], ["Ni", "1a", 0.4159, 0.7301, 0.8501], ["Ni", "1a", 0.6236, 0.472, 0.4124], ["Ni", "1a", 0.7656, 0.0466, 0.6853], ["Pt", "1a", 0.3282, 0.3366, 0.8319], ["Pt", "1a", 0.4754, 0.8922, 0.1238], ["Pt", "1a", 0.5721, 0.2971, 0.155], ["Pt", "1a", 0.8598, 0.4409, 0.7015], ["Ga", "1a", 0.716, 0.8687, 0.431], ["Ga", "1a", 0.9147, 0.6287, 0.9777]]}}, "run_times": {"relaxation_and_ground_state": ["The learned potential PET-OMat, first guess at the structure, which DFT may not use (14 atoms): 11 s on 4 vCPUs (AMD EPYC).", "r²SCAN single point, 13 runs (14 atoms): from 30 s (64 k-points, spin-polarised) to 3.9 min (560 k-points, spin-polarised) on 16 vCPUs, summing to 22 min.", "r²SCAN relaxation, 2 runs (14 atoms, 240 k-points, 5 steps): 77 s and 92 s (spin-polarised) on 16 vCPUs (Intel Xeon).", "r²SCAN single point, with its SCF unconverged, 3 runs (14 atoms, 288 k-points, spin-polarised, light settings): 7.4 to 13 min each on 16 vCPUs (Intel Xeon), summing to 30 min.", "r²SCAN single point, 3 runs (14 atoms, 288 k-points, spin-polarised, light settings): 7.7 to 10 min each on 32 vCPUs (Intel Xeon), summing to 26 min.", "r²SCAN single point with band energies, 2 runs (14 atoms, 560 k-points, bands at 342 k-points, spin-polarised): 4.6 to 5.5 min each on 16 vCPUs (Intel Xeon).", "r²SCAN single point with density of states (14 atoms, 150 k-points, 1,200-point k-mesh for the density of states, spin-polarised): 4.1 min on 16 vCPUs (Intel Xeon).", "r²SCAN+SOC single point with density of states (14 atoms, 150 k-points, 1,200-point k-mesh for the density of states): 13 min on 16 vCPUs (Intel Xeon).", "Together these used 36 vCPU-hours."]}}